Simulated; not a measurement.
{"formula": "CaIr3Ga4", "space_group": "P4/mmm", "property": "Bader charges", "method": {"name": "r²SCAN, with Bader's analysis of the density", "program": "our DFT code", "known_error": "In our tests on over 100 crystals, our DFT code's and VASP's mean charges of an element differed by 0.01 e in the median, and by about 0.3 e at most, in perchlorates, where our DFT code's match a calculation with all the electrons."}, "notes": ["Sites are numbered by element in the order of the structure's list, and are given only where an element's atoms differ by 0.05 e or more.", "A Bader charge is not an oxidation state: in a salt it's usually smaller, and in an alloy it also counts how the atoms share the space.", "Our own script averages the atoms' charges, and gives any maximum of the density on a bond between two like atoms of a non-metal or metalloid to those atoms.", "Electrons between the atoms, as in an electride, count as an atom's unless the density has a maximum there.", "The values leave out spin–orbit coupling."], "values": {"mean_charges_e": {"Ca": 1.46, "Ir": -1.31, "Ga": 0.62}, "charges_of_unlike_sites_e": {"Ir1": -1.39, "Ir2": -1.27}, "mean_basin_volumes_Å3": {"Ca": 13.2, "Ir": 24.8, "Ga": 13.8}}, "structure": {"cell": {"a": 4.167, "c": 8.225}, "sites": [["Ca", "1a", 0, 0, 0], ["Ir", "1b", 0, 0, 0.5], ["Ir", "2h", 0.5, 0.5, 0.1495], ["Ga", "4i", 0, 0.5, 0.3226]], "relaxed_in": "r²SCAN", "starting_structure": "a calculated one from the Alexandria database"}, "ground_state": {"method": "r²SCAN", "program": "our DFT code", "energy_above_hull_meV_per_atom": 72, "magnetic_order": "none"}, "run_times": {"this_property": ["Our DFT code, r²SCAN single point with Bader charges (8 atoms, 576 k-points): 30 s on 4 vCPUs (AMD EPYC)."]}}